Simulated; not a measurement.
{"material": "amorphous SiO₂/largely crystalline HfO₂ with an oxide layer of 50% Ge and 50% Ti", "family": "dipole layers between amorphous silica and largely crystalline hafnia", "design": {"dopant": "Ge", "codopant": "Ti", "share": 50}, "added_cations_1e14_per_cm2": {"Ge": 3.63, "Ti": 3.63}, "method": "Learned potentials made this structure. NEP89 quenched the two films, and PET-MAD relaxed them, and then, with every mass set to 25 u, melted the middle of the stack at 5000 K, held it at 3200 K for 4.5 ps, cooled it to 1400 K in 9 ps and then to 100 K, and relaxed it. r²SCAN at 500 eV (PAW, Γ point, dipole correction) then relaxed it for up to 12 steps, towards 0.12 eV/Å. Atoms tagged 0 stayed where the potentials put them, and those tagged 2 moved as one body. The undoped stacks' and crystalline oxides' values were calculated beforehand in the DFT code, with the same PAW files. A threshold shift is the vacuum step of a blank, which is the same stack with a layer of HfO₂, less this stack's.", "check_against_measurements": "This method missed its check: for six elements, differences between mean shifts were 0.32 V off, where 0.25 was allowed and predicting no change gives 0.44. That supports a large change's direction, and not its size. The other quantities are unchecked. No measured shift was compared for Ge. Measured with Ti alone, in other stacks: about +0.25 V for 1 nm of its oxide (Maeng et al., Applied Physics Letters 96, 082905, 2010).", "limits": "There is no silicon channel, gate metal or fixed charge, and the layer was put at the interface by hand. The potentials have no explicit long-range electrostatics. PET-MAD's energies favour large dipoles more than r²SCAN's do, so it probably exaggerates differences between layers. The slab's free faces can set its gap. The melt's height is fixed by an assumed volume for each oxide, which the added thickness mostly repeats.", "note": "This is one small glass. Its step scatters from glass to glass by 0.6 to 1.2 V, depending on the layer, so only the mean of many is a prediction. A state's shares are as the DFT code divides it among the atoms, and another division would give other shares.", "zero_of_the_shifts": "The blank only adds HfO₂ to HfO₂, which should shift nothing, yet its vacuum step lies 0.26 ± 0.05 V from that of the stack with no layer, for an unknown cause. So the zero of these shifts is unsure by about that much, and those from the blank were mostly more negative than the measured ones. This layer's mean shift is negative from the blank and positive from the stack with no layer, so the calculation doesn't show which way it moves a threshold.", "threshold_shift_of_all_cells_V": {"mean": -0.12, "standard_error": 0.07, "cells": 124, "mean_from_the_stack_with_no_layer": 0.134}, "r2SCAN": {"vacuum_step_hafnia_less_silica_eV": -0.252, "slab_gap_eV": 2.79, "highest_filled_state_shares": {"O": 0.95, "Si": 0.0, "Hf": 0.05, "Ge": 0.0, "Ti": 0.0}, "lowest_empty_state_shares": {"O": 0.19, "Si": 0.01, "Hf": 0.0, "Ge": 0.01, "Ti": 0.79}, "threshold_shift_V": -1.117, "largest_force_left_eV_per_angstrom": 0.119, "dopants": {"Ge": {"effective_coordination_number": 3.78, "oxygen_bond_angstrom": 1.741, "share_of_its_oxygens_on_Si": 0.53, "share_of_its_oxygens_on_Hf": 0.47}, "Ti": {"effective_coordination_number": 3.81, "oxygen_bond_angstrom": 1.836, "share_of_its_oxygens_on_Si": 0.36, "share_of_its_oxygens_on_Hf": 0.5}}, "Si_O_Si_bridges": 40, "oxygens_on_one_Si": 16, "O_O_bonds": 0}, "structure_from_the_learned_potentials": {"cell_angstrom": [10.5, 10.5, 29.0], "elements": "O O Si O O O O Si Si O O Si O O O Si O O Si Si Si O O Si O O O Si O O Si Si O O O O O Si Si O O O Si Si O O Si O O Si O O O O O O O O O Si O Si Si O O O O Si Si O O Si Hf O O O Hf Hf O O O Hf O Hf O Hf Hf O O Hf Hf O O O O Hf O O O O Hf Hf O Hf Hf O O O O O O O O O Hf Hf Hf Hf O O O O O Hf O O Hf O O O O Hf O O O Hf Hf O O O Hf O O O O O O O O O O O O Ge Ti Ti Ge O O O O Ge Ge Ti O O Ti O", "tags": "100010111010110001101101111100110011101101010001000101011110010100001000112212121111212222222122211212122112112211121222122111111112122211221221111111111111111111111111", "positions_angstrom": [[4.55, 1.65, 12.128], [0.514, 7.755, 7.983], [7.578, 5.099, 6.022], [5.448, 2.96, 7.376], [1.598, 4.359, 14.251], [6.96, 9.418, 5.804], [8.486, 8.034, 11.676], [1.632, 4.214, 12.634], [2.826, 0.416, 9.534], [1.35, 4.02, 5.437], [7.74, 9.879, 13.675], [0.034, 3.964, 6.422], [1.542, 1.217, 10.171], [8.161, 7.804, 17.813], [3.249, 5.728, 5.667], [6.077, 6.374, 8.275], [7.47, 6.648, 5.448], [9.556, 6.46, 9.452], [0.395, 1.695, 11.211], [3.808, 7.034, 6.432], [6.958, 4.04, 12.924], [7.686, 0.965, 10.479], [5.039, 7.69, 5.603], [8.194, 2.489, 10.782], [0.308, 8.111, 10.873], [10.263, 1.975, 15.382], [5.818, 3.459, 14.011], [5.998, 4.428, 10.216], [6.71, 7.757, 7.708], [0.316, 5.029, 7.613], [8.027, 0.107, 9.133], [3.896, 0.131, 12.3], [4.504, 6.445, 7.805], [2.979, 3.756, 7.508], [8.527, 9.069, 9.38], [3.659, 10.213, 10.745], [7.919, 2.901, 12.349], [4.164, 3.02, 8.333], [9.274, 7.866, 10.261], [8.533, 7.326, 15.109], [4.05, 3.232, 5.185], [1.745, 6.259, 9.746], [5.555, 2.891, 5.769], [7.4, 6.269, 14.846], [9.461, 0.794, 8.615], [3.743, 1.508, 8.741], [9.966, 0.881, 7.086], [7.308, 3.528, 9.898], [0.534, 10.145, 6.773], [2.902, 4.169, 5.917], [2.411, 9.718, 8.513], [6.168, 5.997, 9.832], [6.595, 4.036, 5.257], [5.829, 4.412, 11.827], [0.008, 2.388, 6.809], [2.478, 0.074, 13.11], [7.646, 5.34, 13.524], [0.852, 5.44, 11.944], [2.308, 7.563, 12.366], [0.559, 6.25, 8.624], [9.084, 4.483, 5.856], [9.28, 3.064, 16.059], [1.488, 8.949, 7.427], [4.621, 3.852, 9.633], [8.576, 0.774, 6.276], [6.12, 1.372, 5.594], [6.996, 5.216, 7.557], [7.029, 0.372, 6.53], [1.367, 6.892, 11.259], [2.605, 8.134, 6.541], [6.599, 0.377, 8.155], [6.583, 7.89, 6.084], [1.925, 8.603, 14.135], [5.462, 9.111, 19.257], [6.482, 5.471, 23.807], [1.563, 0.223, 22.001], [4.544, 3.77, 19.793], [2.674, 8.97, 22.283], [7.814, 2.665, 15.412], [9.34, 3.722, 21.803], [0.721, 7.053, 15.176], [4.246, 7.216, 19.479], [1.815, 10.1, 15.516], [9.263, 3.804, 19.625], [4.04, 1.973, 23.772], [1.555, 1.302, 14.788], [0.088, 0.22, 23.389], [4.093, 0.224, 21.807], [9.289, 1.973, 23.763], [2.677, 1.973, 22.292], [7.924, 5.471, 22.28], [9.287, 5.476, 23.759], [6.484, 8.966, 23.808], [8.512, 1.972, 20.15], [1.231, 1.971, 23.815], [5.339, 0.218, 23.392], [4.091, 3.72, 21.808], [0.696, 3.478, 19.089], [10.471, 9.049, 13.741], [6.81, 3.719, 22.001], [9.223, 7.142, 19.647], [5.337, 7.218, 23.386], [4.219, 5.334, 15.504], [5.338, 3.719, 23.393], [7.926, 1.97, 22.285], [5.433, 1.986, 19.596], [2.933, 5.518, 20.195], [1.56, 3.721, 22.002], [0.076, 5.632, 20.095], [4.966, 9.761, 13.149], [9.338, 7.22, 21.796], [6.81, 0.22, 21.998], [2.979, 9.0, 20.175], [8.092, 8.878, 20.222], [9.153, 0.056, 19.649], [0.085, 3.721, 23.391], [1.596, 9.165, 18.508], [2.674, 5.473, 22.286], [1.23, 5.474, 23.809], [9.342, 0.225, 21.801], [0.077, 8.734, 19.711], [4.088, 7.218, 21.802], [6.483, 1.967, 23.812], [4.381, 0.297, 19.753], [7.772, 10.496, 18.17], [0.13, 9.048, 17.035], [1.837, 1.938, 18.54], [3.179, 3.769, 18.295], [2.066, 2.152, 16.546], [1.681, 4.92, 16.728], [2.932, 1.948, 20.222], [0.085, 7.22, 23.383], [2.51, 7.275, 18.31], [1.557, 7.221, 21.991], [4.04, 8.969, 23.758], [7.924, 8.97, 22.278], [3.334, 3.728, 16.256], [5.19, 3.026, 16.811], [6.808, 7.22, 21.99], [1.232, 8.968, 23.808], [1.504, 5.42, 18.762], [9.289, 8.972, 23.753], [4.038, 5.474, 23.763], [0.437, 0.586, 18.833], [6.935, 5.258, 16.042], [9.778, 2.672, 10.518], [10.3, 6.446, 17.799], [3.403, 2.451, 14.527], [5.171, 7.382, 17.474], [10.083, 0.495, 11.906], [3.032, 0.202, 18.248], [1.081, 2.672, 12.386], [6.204, 9.587, 16.092], [4.629, 6.97, 15.891], [6.249, 9.219, 14.359], [9.711, 7.666, 16.58], [4.237, 3.022, 13.109], [3.533, 8.031, 15.133], [6.042, 7.236, 14.636], [5.351, 5.526, 19.508], [9.634, 4.567, 15.422], [6.44, 3.593, 15.85], [0.678, 5.349, 15.379], [6.782, 9.067, 17.853], [3.235, 4.193, 12.288], [8.091, 5.415, 20.076], [9.226, 9.487, 12.65], [9.027, 3.293, 17.634]]}, "structure_after_r2SCAN": {"cell_angstrom": [10.5, 10.5, 29.0], "elements": "O O Si O O O O Si Si O O Si O O O Si O O Si Si Si O O Si O O O Si O O Si Si O O O O O Si Si O O O Si Si O O Si O O Si O O O O O O O O O Si O Si Si O O O O Si Si O O Si Hf O O O Hf Hf O O O Hf O Hf O Hf Hf O O Hf Hf O O O O Hf O O O O Hf Hf O Hf Hf O O O O O O O O O Hf Hf Hf Hf O O O O O Hf O O Hf O O O O Hf O O O Hf Hf O O O Hf O O O O O O O O O O O O Ge Ti Ti Ge O O O O Ge Ge Ti O O Ti O", "tags": "100010111010110001101101111100110011101101010001000101011110010100001000112212121111212222222122211212122112112211121222122111111112122211221221111111111111111111111111", "positions_angstrom": [[4.513, 1.586, 12.21], [0.514, 7.755, 7.983], [7.578, 5.099, 6.022], [5.448, 2.96, 7.376], [1.499, 4.282, 14.251], [6.96, 9.418, 5.804], [8.449, 8.01, 11.628], [1.6, 4.148, 12.649], [2.828, 0.405, 9.556], [1.35, 4.02, 5.437], [7.712, 9.68, 13.796], [0.034, 3.964, 6.422], [1.515, 1.166, 10.182], [8.12, 7.536, 17.957], [3.249, 5.728, 5.667], [6.077, 6.374, 8.275], [7.47, 6.648, 5.448], [9.547, 6.444, 9.423], [0.374, 1.613, 11.252], [3.808, 7.034, 6.432], [6.917, 3.979, 12.962], [7.673, 0.923, 10.484], [5.039, 7.69, 5.603], [8.164, 2.446, 10.813], [0.306, 8.046, 10.869], [10.268, 1.875, 15.463], [5.778, 3.39, 14.045], [6.0, 4.425, 10.241], [6.71, 7.757, 7.708], [0.316, 5.029, 7.613], [8.032, 0.092, 9.13], [3.874, 0.056, 12.356], [4.504, 6.445, 7.805], [2.979, 3.756, 7.508], [8.551, 9.057, 9.347], [3.647, 10.195, 10.773], [7.857, 2.824, 12.376], [4.164, 3.02, 8.333], [9.279, 7.848, 10.242], [8.521, 7.172, 15.242], [4.05, 3.232, 5.185], [1.748, 6.23, 9.735], [5.555, 2.891, 5.769], [7.382, 6.134, 14.945], [9.461, 0.794, 8.615], [3.743, 1.508, 8.741], [9.966, 0.881, 7.086], [7.302, 3.502, 9.922], [0.534, 10.145, 6.773], [2.902, 4.169, 5.917], [2.411, 9.718, 8.513], [6.178, 5.987, 9.828], [6.595, 4.036, 5.257], [5.84, 4.426, 11.85], [0.008, 2.388, 6.809], [2.464, -0.018, 13.171], [7.653, 5.23, 13.61], [0.842, 5.36, 11.906], [2.296, 7.472, 12.385], [0.559, 6.25, 8.624], [9.084, 4.483, 5.856], [9.249, 2.922, 16.152], [1.488, 8.949, 7.427], [4.628, 3.853, 9.632], [8.576, 0.774, 6.276], [6.12, 1.372, 5.594], [6.996, 5.216, 7.557], [7.029, 0.372, 6.53], [1.361, 6.826, 11.264], [2.605, 8.134, 6.541], [6.599, 0.377, 8.155], [6.583, 7.89, 6.084], [1.872, 8.417, 14.215], [5.432, 8.831, 19.385], [6.456, 5.152, 23.952], [1.538, -0.096, 22.146], [4.489, 3.474, 19.94], [2.648, 8.651, 22.428], [7.807, 2.538, 15.434], [9.314, 3.403, 21.948], [0.738, 6.893, 15.318], [4.215, 6.911, 19.602], [1.661, 9.908, 15.518], [9.227, 3.495, 19.753], [4.014, 1.654, 23.916], [1.535, 1.155, 14.862], [0.062, -0.099, 23.533], [4.068, -0.095, 21.952], [9.263, 1.654, 23.907], [2.651, 1.654, 22.437], [7.898, 5.152, 22.424], [9.261, 5.157, 23.903], [6.458, 8.647, 23.952], [8.49, 1.66, 20.282], [1.205, 1.652, 23.96], [5.313, -0.101, 23.537], [4.065, 3.401, 21.953], [0.645, 3.16, 19.17], [10.422, 8.788, 13.684], [6.784, 3.4, 22.145], [9.168, 6.837, 19.795], [5.312, 6.899, 23.53], [4.136, 5.148, 15.598], [5.312, 3.4, 23.538], [7.9, 1.651, 22.43], [5.376, 1.691, 19.704], [2.896, 5.194, 20.326], [1.535, 3.402, 22.147], [0.032, 5.306, 20.216], [4.952, 9.675, 13.19], [9.312, 6.901, 21.941], [6.784, -0.099, 22.143], [2.954, 8.689, 20.319], [8.055, 8.571, 20.36], [9.129, -0.25, 19.803], [0.06, 3.402, 23.536], [1.564, 8.851, 18.71], [2.648, 5.154, 22.43], [1.204, 5.155, 23.954], [9.316, -0.094, 21.945], [0.033, 8.43, 19.884], [4.062, 6.9, 21.946], [6.457, 1.648, 23.956], [4.341, 0.005, 19.899], [7.754, 10.204, 18.299], [0.108, 8.809, 17.2], [1.816, 1.626, 18.646], [3.142, 3.471, 18.42], [2.113, 1.872, 16.646], [1.643, 4.655, 16.826], [2.887, 1.643, 20.348], [0.06, 6.902, 23.528], [2.48, 6.97, 18.453], [1.531, 6.902, 22.136], [4.015, 8.65, 23.903], [7.898, 8.651, 22.422], [3.337, 3.506, 16.407], [5.213, 2.846, 16.878], [6.782, 6.901, 22.135], [1.206, 8.649, 23.952], [1.459, 5.108, 18.894], [9.264, 8.653, 23.898], [4.013, 5.155, 23.908], [0.42, 0.284, 19.009], [6.895, 5.117, 16.125], [9.753, 2.598, 10.569], [10.291, 6.202, 17.943], [3.347, 2.358, 14.603], [5.107, 7.142, 17.562], [10.078, 0.411, 11.972], [2.991, -0.12, 18.383], [1.076, 2.604, 12.387], [6.162, 9.362, 16.197], [4.582, 6.782, 15.959], [6.18, 9.067, 14.452], [9.677, 7.435, 16.753], [4.181, 2.946, 13.2], [3.531, 7.884, 15.174], [6.008, 7.07, 14.715], [5.304, 5.224, 19.6], [9.6, 4.45, 15.58], [6.437, 3.452, 15.903], [0.668, 5.182, 15.489], [6.74, 8.809, 17.976], [3.217, 4.129, 12.36], [8.055, 5.11, 20.213], [9.169, 9.393, 12.696], [8.953, 3.077, 17.729]]}, "run_times": ["melt and quench of 2 cells with the learned potential PET-MAD, 64 runs (168 atoms): 2,103 to 5,665 s each on 4 vCPUs (AMD EPYC, Intel Xeon).", "r²SCAN relaxation, 126 runs (168 atoms): 106 to 608 s each on 16 vCPUs (AMD EPYC, Intel Xeon).", "HSE06 single point, 4 runs (168 atoms): 455 to 755 s each on 16 vCPUs (AMD EPYC)."]}